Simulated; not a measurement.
{"formula": "LiPaCSe", "space_group": "R-3m", "property": "refractive index and optical absorption", "method": {"name": "r²SCAN by independent particles, moved to HSE06's gap, without excitons, local fields, phonons or spin–orbit coupling", "program": "dft", "known_error": "In our tests on 54 crystals with direct gaps over 1.2 eV, it missed the refractive index measured below the gap by 3% on average, while Abbe numbers were about a quarter too high, and absorption near the edge was often only half the measured."}, "notes": ["If p, d or f levels of Pa form a band edge, spin–orbit coupling mixes them, which can brighten a weak or forbidden transition, though not one that parity forbids, and can shrink the spread between polarisations. r²SCAN misplaces the f levels of Pa, so the transitions from or to them are unreliable.", "The onsets share the error of HSE06's gap. In our three tests on gaps that end in an empty f level, HSE06 without spin–orbit coupling lay 0 to 1.1 eV above the measured optical gap.", "Coordinates of k are in the reciprocal axes of the conventional cell.", "The remaining notes are on the crystal's structure and ground state.", "Few compounds of Pa have been made, so a missing competing phase is likelier than usual."], "caution": "Some of these results are doubtful; see the notes after them.", "structure": {"cell": {"a": 3.994, "c": 31.374}, "sites": [["Li", "6c", 0, 0, 0.195], ["Pa", "6c", 0, 0, 0.3785], ["C", "6c", 0, 0, 0.3048], ["Se", "6c", 0, 0, 0.111]], "relaxed_in": "r²SCAN", "starting_structure": "a calculated one from the Alexandria database"}, "values": {"refractive_index_at_long_wavelengths": 3.16, "electronic_permittivity": 9.96, "refractive_index_at_589_nm": 3.62, "refractive_index_at_589_nm_by_polarisation": {"across c": 3.76, "along c": 3.33}, "birefringence_at_long_wavelengths": 0.128, "birefringence_at_589_nm": 0.423, "abbe_number": null, "onset_of_direct_absorption_at_1_per_μm_eV": 1.74, "onset_above_band_gap_eV": 0.68, "onset_of_direct_absorption_at_10_per_μm_eV": 1.82, "direct_absorption_at_589_nm_per_μm": 13, "efficiency_of_an_ideal_solar_cell_0.5_μm_thick_by_direct_absorption_percent": 18.1}, "ground_state": {"method": "r²SCAN", "program": "dft", "energy_above_hull_meV_per_atom": 7, "magnetic_order": "none"}, "notes_on_the_results": {"notes": ["Every transition is moved up by 0.47 eV, which makes the least direct gap 1.37 eV, as in HSE06. The band gap in HSE06 is 1.06 eV, and without phonons nothing is absorbed between the two.", "The transition across r²SCAN's least direct gap, at a point near k = (0.33, 0.33, 0), is weak: its Kane energy 2|p|²/m is 0.01 eV, as a mean over polarisations (0.00 across c and 0.04 along c). The first transition at that point whose mean Kane energy is 1 eV or more lies 2.19 eV higher.", "Direct absorption that is under 1 per μm, but can still matter in a thick piece, begins at the least direct gap of 1.37 eV.", "Some polarisation reaches 1 per μm at 1.40 eV, and at 1.74 eV all of them do, a spread of 0.34 eV. By axis, it is first reached at 1.74 eV across c and 1.40 eV along c. In between, the strongest absorption falls back to 1.1 per μm, at 1.74 eV.", "Up to 8 eV, the mean ε₂, smoothed by 0.1 eV, has peaks of 12 at 2.6 eV, 7.3 at 5.1 eV and 8.4 at 7.2 eV.", "Light of 589 nm lies above the direct gap, so the index there is the real part of a complex one, which we haven't tested and which can change fast with the wavelength. The mean index rises by 0.5631 from 656 to 486 nm, for an Abbe number of 4.7, which doesn't count, since the crystal absorbs at or near those wavelengths.", "Sunlight (AM1.5G) offers 45.1 mA/cm² above the band gap of 1.06 eV, of which a film 500 nm thick on a mirror, with no reflection at its front, absorbs 25.9 by direct transitions. With only the radiative loss of a perfect absorber with that gap, a film's efficiency would be 18.1%. With so indirect a gap a real film also absorbs with a phonon's help, as silicon does, and could be far more efficient.", "The remaining notes are on the crystal's structure and ground state.", "At its size, the gap in r²SCAN is typically 20 to 40% too narrow, by our tests, and can be under half the real one."]}, "run_times": {"this_property": ["HSE06 single point with band energies (8 atoms, 98 k-points, bands at 5 k-points): 43 s on 16 vCPUs (Intel Xeon).", "HSE06 single point (8 atoms, 98 k-points): 25 s on 16 vCPUs (Intel Xeon).", "r²SCAN single point with independent-particle optics (8 atoms, 338 k-points, 169-point k-mesh for the optics, 90 bands, k·p interpolation between the k-points): 38 s on 4 vCPUs (Intel Xeon).", "r²SCAN single point with independent-particle optics (8 atoms, 338 k-points, 1 k-point for the optics, 36 empty bands): 20 s on 4 vCPUs (Intel Xeon).", "Together these used 22 vCPU-minutes."]}}